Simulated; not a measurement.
{"formula": "LiCoO2", "space_group": "R-3m", "property": "the electronic and static permittivities, Born charges and optical vibrations at Γ", "method": {"name": "the dielectric response, starting from the crystal as relaxed in r²SCAN+D4", "program": "our DFT code", "run_in": "r²SCAN+D4", "as_run": ["Our DFT code calculated the response to a field by perturbation theory in r²SCAN, and the vibrations at Γ from displacements in r²SCAN+D4, for the relaxed crystal."], "by_quantity": ["birefringence: r²SCAN, of the electrons alone, at long wavelengths; in size", "electronic permittivity: r²SCAN", "refractive index: r²SCAN, of the electrons alone, at long wavelengths"], "in_general": "Perturbation theory gives the electronic permittivity and, except in most magnets, the Born charges. Where it can't take the ground state's functional, another stands in. Harmonic vibrations give the ions' part. Against measurements, r²SCAN's electronic permittivity was typically 5% off (HSE06's 2%), at worst 31% high or 66% low, and the top frequency 3%. Across 120 crystals, r²SCAN's static permittivity was typically 4% off below 20, and 21% above. Our DFT code gives the electrons' response and force constants. A repeat uses VASP. Our own scripts take slopes where runs give only forces or Berry phases, impose symmetry and sum rules, find the modes, and apply Gonze and Lee's formulas."}, "notes": ["Our DFT code calculated the response to a field by perturbation theory in r²SCAN, and the vibrations at Γ from displacements in r²SCAN+D4, for the relaxed crystal."], "structure": {"cell": {"a": 2.803, "c": 13.88}, "sites": [["Li", "3a", 0, 0, 0], ["Co", "3b", 0, 0, 0.5], ["O", "6c", 0, 0, 0.2399]], "relaxed_in": "r²SCAN+D4", "starting_structure": "a measured one from the Crystallography Open Database"}, "values": {"electronic_permittivity": "6.0 (in r²SCAN)", "static_permittivity": 12.9, "refractive_index": "2.45 (in r²SCAN)", "birefringence": "0.694 (in r²SCAN)", "lowest_optical_vibration_at_Γ_in_cm⁻¹": 255, "highest_vibration_at_Γ_without_the_longitudinal_shift_in_cm⁻¹": 613, "highest_vibration_at_Γ_with_the_longitudinal_shift_in_cm⁻¹": 691}, "notes_on_the_results": {"notes": ["Electronic permittivity ε∞, with the ions held: 7.07 in the plane of a and b and 3.86 along c, with a mean of 6.00. Well below the gap and above the vibrations, the mean gives a refractive index of 2.450, and the birefringence is 0.694, with the lower index for a field along c.", "Born charges in e, as means over directions: Li +1.32 (principal values +1.15, +1.15 and +1.67), Co +2.30 (principal values +1.03, +2.93 and +2.93), O −1.81 (principal values −2.04, −2.04 and −1.35).", "Static permittivity, with the ions free and the cell held: 14.7 in the plane of a and b and 9.43 along c, with a mean of 12.9. Of the 6.91 that the ions add to the mean, 2.73 comes from the vibration at 255 cm⁻¹ (kinetic energy 93% Li), 2.32 from that at 555 cm⁻¹ (66% O and 34% Co) and 1.74 from that at 415 cm⁻¹ (86% Li and 13% O). The polar vibrations' mean frequency, weighted by what each adds and taken over inverse squares, is 340 cm⁻¹.", "Optical vibrations at Γ, without the longitudinal shift, in cm⁻¹: 255* (×2), 415*, 499 (×2), 555* (×2), 590*, 613. Those marked * are infrared-active. The lowest one's kinetic energy is 93% Li, and the highest one's 100% O. With the field that a long polar wave brings, the highest frequency in any direction is 691 cm⁻¹, and that vibration's kinetic energy is 57% O, 29% Li and 14% Co."]}, "run_times": {"this_calculation": ["Our DFT code, r²SCAN+D4 finite-difference Γ-point phonons with their ground state (4 atoms, 500 k-points): 57 s on 4 vCPUs (Intel Xeon).", "Our DFT code, r²SCAN DFPT permittivity and Born charges with their ground state (4 atoms, 500 k-points, 600-point k-mesh for the field's response in a reduced basis): 37 s on 4 vCPUs (AMD EPYC).", "Together these used 6.3 vCPU-minutes."]}}